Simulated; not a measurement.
{"reaction": "InH2(nPr) → InH3 + propene", "what": "β-Hydride elimination from nPr in dihydrido(propyl)indium, in the gas", "ligands": {"nPr": "propyl"}, "about": "Each species is calculated as one uncharged molecule in vacuum, in its lowest form found, whatever its form in a real solid, liquid or vapour. Molecules are chosen to fill series, and some have never been made.", "series": ["β-Hydride elimination from nPr in MH2(nPr), in the gas", "β-Hydride elimination from X in InH2X, in the gas", "β-Hydride elimination from nPr in In(nPr)Z2, in the gas"], "method": {"program": "The DFT code, in Gaussian basis sets, with all electrons and scalar relativity (X2C).", "structures": "Shapes, conformers and spins were searched with the learned potential OrbMol-v2. The lowest few of each spin were then relaxed in PBE0-D3(BJ), which also gave the harmonic vibrations. That used x2c-TZVPPall on C and H, and the energies' basis on other atoms.", "energies": "Single points on those structures, each with a search for lower electronic states, in x2c-TZVPPall (quadruple zeta from K on) with added diffuse functions, and with no counterpoise correction. Open shells are unrestricted, and so is a singlet where that lowers it. Each species has the spin that is lowest in ωB97M-V, which is the main method. ωB97M(2) is a double hybrid.", "CCSD(T)": "On restricted Hartree–Fock orbitals, in x2c-TZVPPall, plus MP2's change on going to x2c-QZVPPall with added diffuse functions. Hf to Hg instead have cc-pwCVTZ-PP and cc-pwCVQZ-PP, with core potentials. The valence is correlated, with any shells just under it, and the rest is frozen. It isn't extrapolated to a complete basis.", "thermal_terms": "An ideal gas at 1 bar, of rigid rotors with PBE0-D3(BJ)'s unscaled harmonic vibrations. The entropy of modes under about 100 cm⁻¹ is damped by Grimme's formula. Only one conformer counts, so entropies and free energies of floppy molecules are rough. All the methods share these terms, and the spin–orbit shift.", "charges_and_bond_orders": "Intrinsic charges and spin populations come from the DFT code's own form of intrinsic atomic orbitals, and bond orders are Wiberg–Mayer indices in similar orbitals.", "spin_orbit_coupling": "Its shift is that of self-consistent two-component PBE0, in a triple-zeta basis with spin–orbit core potentials on heavy atoms. A light degenerate radical has its first-order lowering instead, and a free F, Cl or Br atom has its hydride's shift plus that lowering (an atom's from the DFT code's built-in PBE atom)."}, "check_against_measurements": "This kind of step is unchecked, as the check had no such case. On 16 measured enthalpies of reductive elimination (of H2, CH4, SiH4 or a halogen, mostly from groups 13 and 14), ωB97M-V is off by a mean of 11 kJ/mol (3.7%), and passes the marks that were set beforehand.", "check_of_the_search": "Of 139 random reactions that were searched again, with 2.5 times the effort and other random starts, 0 of 263 species and 2 of 32 saddles came out over 4 kJ/mol lower. The largest fall in a barrier was 41 kJ/mol (13%). The reaction enthalpies moved by a mean of 0.1 kJ/mol (0.04%). That leaves out 1 whose repeat hadn't ended.", "products_less_reactants": {"enthalpy_at_298_K_kJ_per_mol": {"ωB97M-V": 89.1, "PBE0-D3(BJ)": 100.4, "r²SCAN-D4": 92.1, "ωB97M(2)": 92.6, "CCSD(T)": 91.3}, "agreement": "The 5 values agree on its sign. They span 11 kJ/mol, or 13% of ωB97M-V's.", "its_parts_kJ_per_mol": {"ωB97M-V electronic energy": 106.9, "spin–orbit shift": 0.0, "PBE0-D3(BJ) zero-point energy": -20.7, "heating to 298 K": 2.9}, "PBE0-D3(BJ)_entropy_at_298_K_J_per_mol_K": 137, "ωB97M-V_Gibbs_energy_at_1_bar_kJ_per_mol": {"298 K": 48, "500 K": 20, "700 K": -9}, "D3(BJ)_dispersion's_part_of_PBE0's_value_kJ_per_mol": 8.6}, "barrier": {"path": "One step, in the reactant's spin, in which a hydrogen moves from the ligand's β carbon to the centre, through a four-membered ring. No other mechanism was searched, and one may be faster.", "search": "It's the lowest found in 16 tries with the learned potential OrbMol-v2, refined in PBE0-D3(BJ). Only the potential's own saddle, which lies close by, was followed downhill to both sides.", "check_against_measurements": "This reaction counts as unchecked, as the check had too few cases like it. A check on 9 measured activation energies (of β-hydride elimination from alkyls of B, Al and Ga, and of the decay of SiH4, Si2H6 and GeH4) missed its marks, as only 5 gave a saddle in PBE0. With ωB97M-V added for such saddles, 9 of the same cases give one, and ωB97M-V is off by a mean of 10 kJ/mol (6.3%), and most on Si2H6, whose saddle lies under its products. Its changes between like molecules are 83% off, and too few are clear for a verdict.", "from_the_separate_reactants_to_the_saddle_without_tunnelling": {"enthalpy_at_298_K_kJ_per_mol": {"ωB97M-V": 135.4, "PBE0-D3(BJ)": 130.7, "r²SCAN-D4": 116.9, "ωB97M(2)": 135.5, "CCSD(T)": 135.8}, "agreement": "The 5 values agree on its sign. They span 19 kJ/mol, or 14% of ωB97M-V's.", "its_parts_kJ_per_mol": {"ωB97M-V electronic energy": 149.2, "spin–orbit shift": 0.2, "PBE0-D3(BJ) zero-point energy": -12.2, "heating to 298 K": -1.8}, "PBE0-D3(BJ)_entropy_at_298_K_J_per_mol_K": -16, "ωB97M-V_Gibbs_energy_at_1_bar_kJ_per_mol": {"298 K": 140, "500 K": 142, "700 K": 144}, "D3(BJ)_dispersion's_part_of_PBE0's_value_kJ_per_mol": -0.9}, "saddle_in_PBE0-D3(BJ)": {"imaginary_wavenumber_cm⁻¹": 876, "breaking": [{"bond": "C–H", "length_Å": 1.683, "order": 0.31}, {"bond": "In–C", "length_Å": 2.354, "order": 0.51}], "forming": [{"bond": "In–H", "length_Å": 1.857, "order": 0.55}], "moving_hydrogen's_intrinsic_charge_e": -0.13, "centre's_intrinsic_charge_e": 0.49, "atoms_Å": "In 0.000 0.000 0.000; H 1.370 0.503 -0.874; H -1.405 0.646 0.715; C -1.187 -3.094 0.979; C 0.110 -2.432 0.628; C 0.760 -1.595 1.555; H -1.706 -3.478 0.102; H -0.973 -3.927 1.655; H -1.849 -2.404 1.503; H 0.738 -2.970 -0.075; H -0.525 -1.633 -0.711; H 1.840 -1.536 1.550; H 0.258 -1.373 2.489"}}, "rates": {"method": "Transition-state theory for this one path, with no tunnelling or recrossing. It's capped where the step or its reverse would outrun the collisions of hard spheres 5 Å across. It's the forward rate alone, in the high-pressure limit, so a small molecule at a reactor's pressure can be far slower, and a surface far faster. The rates aren't checked against measurements, and an error of 10 kJ/mol changes one 8-fold at 300 °C. The methods share their entropies, whose error can be tenfold too, and isn't in the spread.", "200 °C": {"log10_of_the_rate_per_s": {"ωB97M-V": -2.7, "PBE0-D3(BJ)": -2.2, "r²SCAN-D4": -0.6, "ωB97M(2)": -2.7, "CCSD(T)": -2.7}, "spread_across_methods_in_powers_of_ten": 2.1, "in_ωB97M-V": {"set_by": "the saddle", "ΔH_kJ_per_mol": 135, "log10_of_the_prefactor_of_exp(−ΔH/RT)_per_s": 12.2}}, "300 °C": {"log10_of_the_rate_per_s": {"ωB97M-V": 0.0, "PBE0-D3(BJ)": 0.5, "r²SCAN-D4": 1.7, "ωB97M(2)": 0.0, "CCSD(T)": 0.0}, "spread_across_methods_in_powers_of_ten": 1.7, "in_ωB97M-V": {"set_by": "the saddle", "ΔH_kJ_per_mol": 135, "log10_of_the_prefactor_of_exp(−ΔH/RT)_per_s": 12.4}}, "400 °C": {"log10_of_the_rate_per_s": {"ωB97M-V": 2.0, "PBE0-D3(BJ)": 2.3, "r²SCAN-D4": 3.4, "ωB97M(2)": 2.0, "CCSD(T)": 1.9}, "spread_across_methods_in_powers_of_ten": 1.5, "in_ωB97M-V": {"set_by": "the saddle", "ΔH_kJ_per_mol": 135, "log10_of_the_prefactor_of_exp(−ΔH/RT)_per_s": 12.5}}}, "species": [{"species": "InH2(nPr)", "name": "dihydrido(propyl)indium", "formula": "C3H9In", "spin": "singlet", "starts_relaxed": {"by the learned potential": 32, "by DFT, until clearly higher": 3}, "in_PBE0-D3(BJ)": {"bonds_to_the_centre": [{"ligand": "H", "count": 2, "distances_Å": {"In–H": 1.733}, "bond_order": 0.93, "relaxed_force_constant_N_per_m": 182, "ligand's_intrinsic_charge_e": -0.19}, {"ligand": "nPr", "count": 1, "distances_Å": {"In–C": 2.168}, "bond_order": 0.87, "relaxed_force_constant_N_per_m": 182, "ligand's_intrinsic_charge_e": -0.28}], "angles_degrees": {"C–In–H": [119, 122], "H–In–H": [119]}, "centre's_charge_e": {"intrinsic": 0.66, "Bader": 1.13}, "dipole_moment_D": 1.0, "highest_filled_level_eV": -7.07, "orbital_gap_eV": 5.55, "zero_point_energy_kJ_per_mol": 273.5, "entropy_at_298_K_J_per_mol_K": 357, "strongest_harmonic_infrared_bands_[cm⁻¹,km/mol]": [[457, 76], [605, 184], [1772, 268], [1783, 245], [3093, 75]], "atoms_Å": "In 0.000 0.000 0.000; H -1.621 -0.590 0.163; H 0.609 1.143 1.157; C 1.898 1.619 -2.450; C 2.425 0.292 -1.932; C 1.315 -0.687 -1.580; H 1.302 2.133 -1.688; H 2.706 2.295 -2.737; H 1.260 1.471 -3.325; H 3.055 0.475 -1.055; H 3.085 -0.146 -2.689; H 0.705 -0.913 -2.460; H 1.728 -1.645 -1.245"}}, {"species": "InH3", "name": "indium trihydride", "formula": "H3In", "spin": "singlet", "starts_relaxed": {"by the learned potential": 16, "by DFT, until clearly higher": 3}, "in_PBE0-D3(BJ)": {"bonds_to_the_centre": [{"ligand": "H", "count": 3, "distances_Å": {"In–H": 1.725}, "bond_order": 0.94, "relaxed_force_constant_N_per_m": 189, "ligand's_intrinsic_charge_e": -0.18}], "angles_degrees": {"H–In–H": [120]}, "centre's_charge_e": {"intrinsic": 0.55, "Bader": 1.1}, "dipole_moment_D": 0.0, "highest_filled_level_eV": -8.17, "orbital_gap_eV": 6.27, "zero_point_energy_kJ_per_mol": 43.5, "entropy_at_298_K_J_per_mol_K": 229, "strongest_harmonic_infrared_bands_[cm⁻¹,km/mol]": [[603, 333], [622, 185], [1812, 604]], "atoms_Å": "In 0.000 0.000 0.000; H -1.164 -0.651 -1.095; H 1.631 -0.562 -0.040; H -0.467 1.212 1.135"}}, {"species": "propene", "name": "propene", "formula": "C3H6", "smiles": "C=CC", "spin": "singlet"}], "run_times": ["search over shapes, conformers and spins, with the learned potential OrbMol-v2, 3 runs (4 to 13 atoms): 14 to 68 s each on 4 vCPUs (AMD EPYC).", "PBE0-D3(BJ) relaxations and vibrations, in the DFT code, 3 runs (4 to 13 atoms): 12 to 241 s each on 4 vCPUs (AMD EPYC).", "single points in four functionals, with PBE0's charges and bond orders, in the DFT code, 4 runs (4 to 13 atoms): 23 to 153 s each on 4 vCPUs (AMD EPYC).", "PBE0 single points without and with spin–orbit coupling, in the DFT code, 4 runs (4 to 13 atoms): 4 to 14 s each on 4 vCPUs (AMD EPYC).", "CCSD(T) in a triple-zeta basis, and MP2 in a quadruple-zeta one, in the DFT code, 2 runs (13 atoms): 37 to 42 s each on 16 vCPUs (AMD EPYC).", "CCSD(T) in a triple-zeta basis, and MP2 in a quadruple-zeta one, in the DFT code (4 atoms): 9 s on 4 vCPUs (AMD EPYC).", "CCSD(T) in a triple-zeta basis, and MP2 in a quadruple-zeta one, in the DFT code (9 atoms): 7 s on 8 vCPUs (AMD EPYC).", "search for the saddle point, with the learned potential OrbMol-v2 (13 atoms): 145 s on 4 vCPUs (AMD EPYC).", "PBE0-D3(BJ) saddle search and vibrations, in the DFT code (13 atoms): 168 s on 4 vCPUs (AMD EPYC)."]}